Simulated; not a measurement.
{"formula": "ZnPt3O8", "space_group": "R-3m", "property": "one free layer's structure and bands, and the energy to peel it off the crystal", "method": {"name": "r²SCAN+rVV10", "program": "dft", "known_error": "Layers with moments or a Hubbard U are all but untested against measurement, and in our tests of r²SCAN+rVV10 on others its exfoliation energies lay within the wide scatter of measurements for three crystals and 35% under the one measurement for a fourth, and of gapless layers only graphene has been compared, whose work function it put 0.3 eV too low."}, "notes": ["The layer's values leave out spin–orbit coupling.", "The free layer keeps the order of spins that it has within the crystal, and no other was tried.", "Without a Hubbard U, r²SCAN can turn an insulating oxide or halide with moments into a metal, so the real layer may have a gap.", "The shortest contact between the crystal's layers is O–O.", "The layer was relaxed with about 14 Å of vacuum between its images, keeping its symmetry, and wasn't tested for distortions or unstable vibrations. Its cell is converged to about 0.3% by its stress, with any steps made between relaxations in fixed cells.", "The space group and the ground state are the bulk crystal's, as are the sizes of the errors in the later notes, though their warnings about the method hold for the layer too.", "The remaining notes are on the crystal's structure and ground state.", "Without a U, r²SCAN+rVV10 can turn an insulating oxide or halide with moments into a metal.", "r²SCAN+rVV10 can give a metal moments that are too large, or that the real one lacks, and can choose the wrong order."], "caution": "Some of these results are doubtful; see the notes after them.", "structure": {"free_layer": {"layer_group_in_its_standard_setting": "p-3m1", "cell": {"a": 6.185, "b": 6.185, "gamma": 120.0}, "columns": ["element", "x", "y", "height_Å", "moment_within_its_sphere_μB"], "atoms": [["Zn", 0.0, 0.0, 0.0, 0.07], ["Pt", 0.0, 0.5, 0.0, 0.2], ["Pt", 0.5, 0.0, 0.0, 0.2], ["Pt", 0.5, 0.5, 0.0, 0.2], ["O", 0.6667, 0.3333, -0.972, 0.0], ["O", 0.1736, 0.3473, -0.932, 0.18], ["O", 0.1736, 0.8264, -0.932, 0.18], ["O", 0.6527, 0.8264, -0.932, 0.18], ["O", 0.3473, 0.1736, 0.932, 0.18], ["O", 0.8264, 0.1736, 0.932, 0.18], ["O", 0.8264, 0.6527, 0.932, 0.18], ["O", 0.3333, 0.6667, 0.972, 0.0]], "relaxed_in": "r²SCAN+rVV10"}, "bulk_crystal": {"cell": {"a": 6.211, "c": 12.484}, "sites": [["Zn", "3a", 0, 0, 0], ["Pt", "9e", 0.5, 0, 0], ["O", "6c", 0, 0, 0.2561], ["O", "18h", 0.1599, 0.8401, 0.593]], "relaxed_in": "r²SCAN+rVV10", "starting_structure": "a calculated one from the Alexandria database"}}, "values": {"exfoliation_energy_meV_per_Å2": 27.5, "exfoliation_energy_meV_per_atom": 77, "exfoliation_energy_from_a_better_stacking_meV_per_Å2": 28.4, "layer_band_gap_eV": 0.0, "layer_states_at_fermi_level_per_eV_per_atom": 0.35, "layer_gap_of_one_spin_eV": 2.35, "layer_work_function_eV": 7.37, "layer_magnetic_order": "ferromagnetic", "layer_net_moment_μB_per_formula_unit": 2.0, "layer_thickness_between_outermost_nuclei_Å": 1.94, "layer_strain_when_freed_percent": -0.4, "layer_spacing_in_the_crystal_Å": 4.16, "shortest_contact_between_layers_Å": 2.89}, "ground_state": {"method": "r²SCAN+rVV10", "program": "dft", "energy_above_hull_meV_per_atom": 160, "magnetic_order": "ferromagnetic"}, "notes_on_the_results": {"notes": ["By an estimate from runs of rigid layers, the crystal would gain 0.9 meV/Å² by sliding its layers to another stacking.", "The layer is a half-metal, whose Fermi level lies in the gap of one spin."]}, "run_times": {"this_property": ["r²SCAN+rVV10 single point, 9 runs (12 atoms, spin-polarised): from 10 s (81 k-points, cell with vacuum) to 62 s (1,296 k-points) on 16 vCPUs (AMD EPYC), summing to 5.3 min.", "r²SCAN+rVV10 relaxation in a fixed cell, 3 runs (12 atoms, 81 k-points, spin-polarised, cell with vacuum, 4 steps): 12 to 13 s each on 16 vCPUs (AMD EPYC), summing to 38 s.", "r²SCAN+rVV10 single point with band energies, 2 runs (12 atoms, 81 k-points, spin-polarised, cell with vacuum): 19 s (bands at 59 k-points) and 20 s (bands at 77 k-points) on 16 vCPUs (AMD EPYC).", "Together these used 1.8 vCPU-hours."]}}